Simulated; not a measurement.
{"material": "amorphous Sb₃₈S₂₄Te₂₄Se₁₄", "nominal_atomic_percent": {"S": 24.0, "Sb": 38.0, "Se": 14.0, "Te": 24.0}, "how_its_cells_were_made": "A learned potential (a NEP) cooled 6 melts of about 100 atoms (starting temperature 1200 K) at 0.7 K/ps, under 0.3 GPa, and another, PET-MAD, annealed them. VASP, in r²SCAN+rVV10 without spin, then relaxed each glass's atoms and volume at 0 K. The melts were cooled under a load, which was chosen to bring six trial glasses near their measured densities. So fast a quench leaves more disorder than a real glass has, and the composition may really crystallise or unmix.", "cell": "Number 1 of 6. One cell's values scatter about the glass's.", "atoms_in_the_cell": {"S": 24, "Sb": 38, "Se": 14, "Te": 24}, "structure": {"method": "A learned potential's quench, last relaxed in r²SCAN+rVV10 by our DFT code.", "cubic_cell_side_angstrom": 14.57, "positions_angstrom": {"S": [[3.06, 6.07, 7.15], [9.42, 14.34, 2.5], [7.91, 7.67, 2.57], [4.35, 1.35, 1.36], [1.04, 2.33, 7.71], [8.01, 3.89, 6.73], [9.7, 8.78, 10.66], [5.8, 5.52, 4.82], [7.96, 11.71, 11.61], [11.38, 6.57, 2.86], [0.46, 6.16, 12.12], [3.79, 6.37, 10.7], [12.83, 13.56, 8.07], [1.11, 2.1, 3.72], [7.51, 1.9, 14.18], [4.68, 2.21, 6.05], [13.51, 3.6, 10.59], [7.83, 10.9, 7.87], [3.32, 11.73, 3.21], [2.33, 0.06, 13.25], [2.39, 5.21, 2.94], [9.85, 13.86, 13.64], [8.7, 10.7, 4.44], [9.85, 14.24, 9.75]], "Sb": [[10.78, 1.28, 1.15], [8.44, 0.74, 12.15], [5.58, 4.38, 7.15], [4.99, 3.37, 3.13], [0.51, 8.39, 13.32], [2.35, 6.46, 0.87], [12.92, 7.01, 5.62], [9.92, 7.53, 1.13], [1.19, 10.41, 2.97], [1.76, 12.48, 11.79], [3.4, 13.93, 4.27], [14.26, 11.04, 6.73], [7.34, 9.54, 10.63], [10.59, 12.41, 8.16], [6.13, 5.68, 11.17], [3.75, 6.96, 4.91], [4.16, 9.57, 13.56], [5.82, 12.89, 11.7], [9.8, 4.97, 3.85], [11.93, 0.93, 10.0], [5.14, 1.58, 13.58], [12.69, 5.79, 11.5], [8.08, 13.33, 0.69], [0.97, 4.21, 9.3], [0.0, 4.23, 3.22], [11.55, 11.73, 3.87], [4.13, 7.76, 8.66], [2.99, 1.0, 8.6], [9.91, 7.35, 8.57], [0.69, 1.5, 12.16], [1.63, 1.04, 1.48], [12.6, 11.55, 0.27], [7.89, 9.11, 6.18], [7.3, 10.05, 2.52], [8.82, 3.03, 8.95], [5.46, 12.09, 7.47], [12.32, 0.71, 6.21], [6.98, 1.28, 5.78]], "Se": [[10.78, 5.52, 6.2], [7.33, 2.34, 3.38], [9.56, 5.29, 10.13], [9.1, 10.94, 0.87], [4.85, 11.95, 14.15], [12.54, 9.84, 2.34], [10.38, 2.39, 11.78], [11.79, 10.25, 6.04], [1.12, 14.15, 9.85], [6.6, 6.92, 8.63], [14.55, 7.41, 1.17], [2.57, 2.94, 10.99], [14.48, 4.89, 5.74], [11.68, 2.57, 7.89]], "Te": [[2.52, 13.25, 6.86], [5.12, 9.39, 5.61], [6.13, 2.96, 10.13], [6.3, 14.31, 8.87], [12.29, 8.81, 13.05], [13.12, 14.27, 1.38], [0.92, 9.91, 10.26], [9.32, 5.03, 14.5], [12.07, 4.92, 14.15], [9.87, 13.89, 5.87], [11.54, 2.66, 3.63], [4.44, 4.38, 13.51], [4.18, 11.07, 10.26], [1.16, 8.89, 5.68], [0.84, 11.46, 0.19], [14.28, 12.71, 4.4], [6.12, 13.27, 4.67], [3.73, 8.78, 1.83], [13.2, 12.96, 12.0], [0.72, 3.21, 0.01], [5.96, 5.22, 1.09], [12.83, 10.53, 10.73], [12.8, 7.49, 8.5], [6.65, 8.3, 13.25]]}}, "density": {"method": "The volume that VASP's r²SCAN+rVV10 gave after the learned potential's quench.", "known_error": "It was about 4% under the measured density in 32 chalcogenide glasses and films.", "g_per_cm3": 5.13}, "thermal_conductivity": {"method": "Calculated by the harmonic theory of Allen and Feldman, in r²SCAN+rVV10 without spin, by our plane-wave PAW DFT code. That relaxed the cell's atoms again at its volume, to 0.003 eV/Å, and found its force constants by perturbation theory, at 300 eV and Γ. They were interpolated to 4×4×4 wavevectors, with the long-ranged forces of the Born charges. A mode's diffusivity sums its couplings to the others by the heat flux, and we gave that sum's delta function a Gaussian's standard deviation of 0.34 meV, which is four spacings of the lower half of the modes. The modes have Bose–Einstein statistics, and the structure is frozen at every temperature. Anharmonicity, the long free paths of sound waves, any electrons' heat and a film's interfaces are left out.", "known_error": "It usually reads low, and it failed its check on changes. For about 35 chalcogenide glasses and films at room temperature, it gave a median of about 0.75 of the measured value, and 0.6 to 1.15 for eight in ten. Most bulk selenides read about 0.7, as did Ge₂Sb₂Te₅, the best-measured film, while one laboratory's films and two Te-rich glasses mostly read high. It followed the changes among bulk Ge–Ga–Se glasses, but among like tellurides it did worse than assuming none. Other temperatures are unchecked, and many such glasses soften or crystallise below 600 K.", "at_300_k_w_per_m_k": 0.18, "along_x_y_and_z_at_300_k_w_per_m_k": [0.15, 0.191, 0.198], "by_temperature_w_per_m_k": {"100 K": 0.162, "150 K": 0.172, "200 K": 0.176, "250 K": 0.178, "300 K": 0.18, "400 K": 0.181, "500 K": 0.182, "600 K": 0.182}}, "run_times": ["r²SCAN+rVV10 relaxation, perturbation theory with a field and Allen–Feldman sums in our DFT code (100 atoms): 884 s on 16 vCPUs (AMD EPYC)."]}